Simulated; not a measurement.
{"formula": "CaMn2O6", "space_group": "C2/m", "property": "effective masses", "method": {"name": "r²SCAN+U without spin–orbit coupling or phonons, as the bare bands' conductivity masses, averaged over each edge's carriers at 300 K", "program": "The DFT code and BoltzTraP2 26.3.1"}, "notes": ["A carrier's mass is the harmonic mean over directions.", "The distance to the next band is the least at one k-point, among the states within 0.1 eV of the edge.", "The moments are held in their order, which a real crystal may have lost at 300 K. Another order, even of nearly the same energy, can halve or double a heavy mass.", "These masses can depend strongly on the U, and with the same U two codes differed by a quarter in one of our tests. Real carriers in such a crystal may hop as small polarons, which are left out.", "The remaining notes are on the crystal's structure and ground state.", "In our tests on oxides, the gap in r²SCAN with a U missed measured ones by 0.5 eV on average, and was about as often too wide as too narrow.", "r²SCAN+U can choose the wrong magnetic order, or give one to a crystal that really has none."], "caution": "Some of these results are doubtful; see the notes after them.", "structure": {"cell": {"a": 4.717, "b": 8.885, "c": 5.057, "beta": 90.49}, "sites": [["Ca", "2a", 0, 0, 0], ["Mn", "4h", 0, 0.3445, 0.5], ["O", "4i", 0.387, 0, 0.7169], ["O", "8j", 0.1573, 0.1782, 0.315]], "relaxed_in": "r²SCAN+U (U = 1.7 eV on Mn)", "starting_structure": "a calculated one from the Open Quantum Materials Database"}, "values": {"electron_mass_mₑ": 6.6, "electron_masses_by_direction_mₑ": {"along b": 4.7, "at 6° from the normal to the bc plane": 5.0, "at 6° from c": 23}, "electron_density_of_states_mass_mₑ": 8.6, "effective_density_of_conduction_states_at_300_K_per_cm3": 6.3e+20, "distance_to_the_next_conduction_band_of_its_spin_eV": 0.01, "hole_mass_mₑ": 10, "hole_masses_by_direction_mₑ": {"at 15° from the normal to the ab plane": 6.1, "at 15° from a": 13, "along b": 18}, "hole_density_of_states_mass_mₑ": 10, "effective_density_of_valence_states_at_300_K_per_cm3": 8.1e+20, "distance_to_the_next_valence_band_of_its_spin_eV": 0.21}, "ground_state": {"method": "r²SCAN+U", "program": "dft", "energy_above_hull_meV_per_atom": 176, "magnetic_order": "antiferromagnetic", "kind_of_order_is_decided_in_this_method": false}, "notes_on_the_results": {"notes": ["The gap of these bands, 0.56 eV, is well under HSE06's, 1.76, but HSE06 can overstate the gaps of such compounds, so either may be the nearer.", "The real crystal may be a metal, without these band edges.", "The magnetic cell is twice as large as the crystal's primitive cell. That folds the bands, so the next band can be the same one, brought from another wavevector.", "The remaining notes are on the crystal's structure and ground state.", "The crystal's relaxation began in space group P-31m with 9 atoms in the primitive cell, and didn't keep that symmetry.", "The magnetic order is undecided, since the states that were compared may fill their orbitals differently.", "Against the structure on which the magnetic orders were first compared, the lowest one's relaxation strains the crystal by up to 4.7% and shifts atoms by up to 0.19 Å."], "on_the_method": {"known_error": "We have no test on magnets or on bands as narrow as its electrons' and holes', whose masses depend strongly on the functional and the U, and whose real carriers often hop as small polarons."}}, "run_times": {"this_property": ["r²SCAN+U single point with band energies, 6 runs (18 atoms, 180 k-points, spin-polarised): from 13 s (bands at 2 k-points) to 41 s (bands at 320 k-points) on 16 vCPUs (AMD EPYC), summing to 2.6 min.", "BoltzTraP2, band interpolation and Boltzmann transport (18 atoms, 10 bands, 349 irreducible k-points): 7 s on 4 vCPUs (AMD EPYC).", "Together these used 42 vCPU-minutes."]}}